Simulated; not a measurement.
{"formula": "Mn5(PO4)2(P2O7)2", "space_group": "P2_1/c", "property": "magnetic ground state among collinear orders", "method": {"name": "r²SCAN+U (U = 1.7 eV on Mn)", "program": "dft", "known_error": "On oxides and halides with a U in our tests, it told rightly whether a magnet has a net moment or is an antiferromagnet in 158 of 184, missed measured ordered moments by 0.3 μB on average, and gave an order to 10 of 11 that really have none. Its competing phases and elements may have used any of our builds. Put on one zero, their energies agreed within 0.13 meV per atom in nine of ten, but about one magnetic run in fifty ended in another state."}, "notes": ["The moments are spins alone, and a site's is that within a sphere whose radius is about 0.4 of its atom's shortest bond.", "A label such as Mn1 counts that element's sites, in the structure's order.", "The polarisation is averaged over about 0.1 eV."], "caution": "Some of these results are doubtful; see the notes after them.", "structure": {"cell": {"a": 12.286, "b": 7.04, "c": 10.539, "beta": 106.7}, "sites": [["Mn", "2a", 0, 0, 0], ["Mn", "4e", 0.1383, 0.204, 0.3034], ["Mn", "4e", 0.3292, 0.5054, 0.3006], ["P", "4e", 0.0924, 0.7553, 0.7784], ["P", "4e", 0.2575, 0.1369, 0.0854], ["P", "4e", 0.4169, 0.6688, 0.603], ["O", "4e", -0.0023, 0.181, 0.1476], ["O", "4e", -0.0029, 0.2235, 0.8606], ["O", "4e", 0.1546, 0.5791, 0.8367], ["O", "4e", 0.1705, 0.577, 0.2753], ["O", "4e", 0.1609, 0.5065, 0.5611], ["O", "4e", 0.2438, 0.2181, 0.6884], ["O", "4e", 0.2663, 0.2273, 0.9583], ["O", "4e", 0.3654, 0.6676, 0.1552], ["O", "4e", 0.3705, 0.0268, 0.1508], ["O", "4e", 0.3851, 0.663, 0.4522], ["O", "4e", 0.4555, 0.1541, 0.8321]], "relaxed_in": "r²SCAN+U (U = 1.7 eV on Mn)", "starting_structure": "a calculated one from the Materials Project"}, "values": {"magnetic_order": "ferromagnetic", "kind_of_order_is_decided_in_this_method": false, "net_moment_μB_per_formula_unit": 21.0, "magnetisation_T": 0.56, "site_moments_μB": {"Mn1": 3.45, "Mn2": 3.78, "Mn3": 3.34, "O1": -0.04, "O3": 0.03}, "spin_polarisation_at_fermi_level_percent": 100, "whole_band_gap_of_the_insulating_spin_eV": 4.34, "list_of_orders": [{"order": "spins opposed in none of the Mn2–Mn3 pairs at 3.17 Å, all of the Mn3–Mn3 pairs at 5.02 Å and all at 5.81 Å", "energy_meV_per_magnetic_atom": -0.3}, {"order": "parallel spins", "energy_meV_per_magnetic_atom": 0}, {"order": "spins opposed in half of the Mn2–Mn3 pairs at 3.17 Å, all of the Mn3–Mn3 pairs at 5.02 Å and all at 5.81 Å", "energy_meV_per_magnetic_atom": 1.7}, {"order": "spins opposed in all of the Mn2–Mn3 pairs at 3.17 Å, all of the Mn3–Mn3 pairs at 5.02 Å and all at 5.81 Å", "energy_meV_per_magnetic_atom": 3.6}]}, "ground_state": {"method": "r²SCAN+U", "program": "dft", "energy_above_hull_meV_per_atom": 43}, "notes_on_the_results": {"notes": ["By their coarse meshes of k-points, the list's energies can be several meV off.", "The magnetic order is undecided, since the lowest states are too close to rank with confidence. One of them has opposed spins and no net moment, and the values are for another.", "No state is clearly lower than this one, of those found from 76 collinear starts. The list's distances and energies, per Mn, are from rougher runs with fewer k-points, on the structure relaxed from parallel spins. With the full k-points, and relaxed only where that promised a gain, the best other state lies 0.3 meV per Mn lower. That is so slight that parallel spins are shown by convention. The list leaves out further states, from +1.9 up.", "The electrons with a U may settle in several states, and this is the lowest that a search found in this cell.", "It is a half-metal, with its gap in the minority spin.", "The crystal comes out as a metal with its U, which suits insulators: a U favours moments, and an order of charges or orbitals that would open a gap can be missed."]}}